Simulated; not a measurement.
{"formula": "Nb4Rh5Ir", "space_group": "P-1", "property": "Bader charges", "method": {"name": "r²SCAN, with Bader's analysis of the density", "program": "our DFT code", "known_error": "In our tests on over 100 crystals, our DFT code's and VASP's mean charges of an element differed by 0.01 e in the median, and by about 0.3 e at most, in perchlorates, where our DFT code's match a calculation with all the electrons."}, "notes": ["Sites are numbered by element in the order of the structure's list, and are given only where an element's atoms differ by 0.05 e or more.", "A Bader charge is not an oxidation state: in a salt it's usually smaller, and in an alloy it also counts how the atoms share the space.", "Our own script averages the atoms' charges, and gives any maximum of the density on a bond between two like atoms of a non-metal or metalloid to those atoms.", "Electrons between the atoms, as in an electride, count as an atom's unless the density has a maximum there.", "The values leave out spin–orbit coupling."], "structure": {"cell": {"a": 4.778, "b": 5.537, "c": 6.318, "alpha": 76.39, "beta": 74.41, "gamma": 74.93}, "sites": [["Nb", "2i", 0.1932, 0.8136, 0.6202], ["Nb", "2i", 0.3745, 0.6173, 0.1935], ["Rh", "1a", 0, 0, 0], ["Rh", "2i", 0.2122, 0.3077, 0.5978], ["Rh", "2i", 0.3941, 0.0992, 0.2051], ["Ir", "1c", 0, 0.5, 0]], "relaxed_in": "r²SCAN", "starting_structure": "a calculated one from the Alexandria database"}, "values": {"mean_charges_e": {"Nb": 1.23, "Rh": -0.76, "Ir": -1.13}, "charges_of_unlike_sites_e": {"Rh1": -0.48, "Rh2": -0.86, "Rh3": -0.79}, "mean_basin_volumes_Å3": {"Nb": 12.9, "Rh": 16.5, "Ir": 18.7}}, "ground_state": {"method": "r²SCAN", "program": "our DFT code", "energy_above_hull_meV_per_atom": 46, "magnetic_order": "none"}, "run_times": {"this_property": ["Our DFT code, r²SCAN single point with Bader charges (10 atoms, 616 k-points): 32 s on 16 vCPUs (AMD EPYC)."]}}